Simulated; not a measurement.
{"formula": "Cs2ReO2Cl4", "space_group": "I4/mmm", "property": "effective masses", "method": {"name": "r²SCAN+rVV10 without spin–orbit coupling or phonons, as the bare bands' conductivity masses, averaged over each edge's carriers at 300 K", "program": "The DFT code and BoltzTraP2 26.3.1"}, "notes": ["A carrier's mass is the harmonic mean over directions.", "The distance to the next band is the least at one k-point, among the states within 0.1 eV of the edge.", "The masses are averaged over magnetic domains.", "Spin–orbit coupling on its heavy atoms can change the masses markedly.", "The moments are held in their order, which a real crystal may have lost at 300 K. Another order, even of nearly the same energy, can halve or double a heavy mass.", "Values are capped at 50 mₑ. A heavier mass is only rough, and the interpolation's noise can make it far too light.", "The remaining notes are on the crystal's structure and ground state.", "Without a U, the gap in r²SCAN+rVV10 of a compound with moments on an open d shell can be several times too narrow.", "The magnetic orders were compared without spin–orbit coupling, which is strong on Re, and can change which is lowest.", "r²SCAN+rVV10 can choose the wrong magnetic order, or give one to a crystal that really has none."], "caution": "Some of these results are doubtful; see the notes after them.", "values": {"electron_mass_mₑ": 14, "electron_masses_by_direction_mₑ": {"in the ab plane": 9.7, "along c": "over 50"}, "electron_density_of_states_mass_mₑ": 11, "effective_density_of_conduction_states_at_300_K_per_cm3": 9.5e+20, "distance_to_the_next_conduction_band_of_its_spin_eV": 1.31, "hole_mass_mₑ": 5.3, "hole_masses_by_direction_mₑ": {"in the ab plane": 4.1, "along c": 13}, "hole_density_of_states_mass_mₑ": 4.9, "effective_density_of_valence_states_at_300_K_per_cm3": 2.7e+20, "distance_to_the_next_valence_band_of_its_spin_eV": 0.79}, "structure": {"cell": {"a": 6.87, "c": 10.301}, "sites": [["Cs", "4d", 0, 0.5, 0.25], ["Re", "2a", 0, 0, 0], ["O", "4e", 0, 0, 0.1716], ["Cl", "8h", 0.2459, 0.2459, 0]], "relaxed_in": "r²SCAN+rVV10", "starting_structure": "a calculated one from the Alexandria database"}, "ground_state": {"method": "r²SCAN+rVV10", "program": "dft", "energy_above_hull_meV_per_atom": 91, "magnetic_order": "antiferromagnetic"}, "notes_on_the_results": {"notes": ["Electrons: 9.68 mₑ in the ab plane and 68 along c, with a harmonic mean of 13.6. Their density-of-states mass, with all bands and valleys, is 11.2 mₑ. At the edge's own wavevector, the next band of its spin lies 1.48 eV higher. Among the states within 0.1 eV of the edge, that vertical distance falls to about 1.31 eV.", "The gap of these bands, 1.40 eV, is well under HSE06's, 2.46, so their edges may be other states than the real ones, or have other shapes.", "The magnetic cell is twice as large as the crystal's primitive cell. That folds the bands, so the next band can be the same one, brought from another wavevector."], "on_the_method": {"known_error": "We have no test on magnets or on bands as narrow as its electrons' and holes', whose masses depend strongly on the functional, and whose real carriers often hop as small polarons."}}, "run_times": {"this_property": ["r²SCAN+rVV10 single point with band energies, 6 runs (18 atoms, 108 k-points, spin-polarised): from 13 s (bands at 4 k-points) to 1.7 min (bands at 320 k-points) on 16 vCPUs (Intel Xeon), summing to 5.3 min.", "BoltzTraP2, band interpolation and Boltzmann transport (18 atoms, 4 bands, 158 irreducible k-points): 3 s on 4 vCPUs (Intel Xeon).", "Together these used 85 vCPU-minutes."]}}